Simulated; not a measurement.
{"formula": "NiCu4Zn4", "space_group": "I4/mmm", "property": "Bader charges", "method": {"name": "r²SCAN, with Bader's analysis of the density", "program": "our DFT code", "known_error": "In our tests on over 100 crystals, our DFT code's and VASP's mean charges of an element differed by 0.01 e in the median, and by about 0.3 e at most, in perchlorates, where our DFT code's match a calculation with all the electrons."}, "notes": ["A Bader charge is not an oxidation state: in a salt it's usually smaller, and in an alloy it also counts how the atoms share the space.", "Our own script averages the atoms' charges, and gives any maximum of the density on a bond between two like atoms of a non-metal or metalloid to those atoms.", "Electrons between the atoms, as in an electride, count as an atom's unless the density has a maximum there."], "values": {"mean_charges_e": {"Ni": -0.27, "Cu": -0.11, "Zn": 0.18}, "mean_basin_volumes_Å3": {"Ni": 12.5, "Cu": 12.2, "Zn": 12.0}}, "structure": {"cell": {"a": 7.814, "c": 3.582}, "sites": [["Ni", "2a", 0, 0, 0], ["Cu", "8i", 0.3349, 0, 0], ["Zn", "8h", 0.3353, 0.3353, 0]], "relaxed_in": "r²SCAN", "starting_structure": "a calculated one from the Alexandria database"}, "ground_state": {"method": "r²SCAN", "program": "our DFT code", "energy_above_hull_meV_per_atom": 30, "magnetic_order": "none"}, "run_times": {"this_property": ["Our DFT code, r²SCAN single point with Bader charges (9 atoms, 1,029 k-points): 31 s on 4 vCPUs (AMD EPYC)."]}}